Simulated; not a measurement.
{"film": "Ti5Si3", "face": "Ti₅Si₃(0001)", "precursor": "Ti(C6H6)2", "co_reactants": ["Si3H8"], "abbreviations": {"C6H6": "benzene, C6H6"}, "about": "A calculated cycle of thermal atomic layer deposition (ALD), in growth on one face of the film itself, so it says nothing of nucleation on another material. Its values are calculated, and use a measurement only where they say so. The precursor and the process may never have been tried, and volatility wasn't calculated. * marks an adsorbed species, (g) a gas and (s) a solid. Formulas show which atoms are joined, and no multiple bonds.", "caveat": "In rev-vdW-DF2's tests of this slab with Cl, CO and an adatom, a finer k-mesh than the energies' moved an energy of adsorption by up to 0.005 eV (0.2%), and more held layers by 0.08 eV (3.8%), where the percentages are of those energies' mean size. The moments lie in the slab's held underside, and the calculated crystal has none. They vary by a few μB a cell with the method and the k-mesh, at little cost in energy. r²SCAN+rVV10 would make the clean slab a stronger magnet, and 10 meV an atom lower than without spin, but that state isn't used.", "series": ["Thermal ALD on Ti₅Si₃(0001) with Si3H8, in which the metal's precursor changes", "Thermal ALD on Ti₅Si₃(0001) from Ti(C6H6)2, in which the co-reactant changes", "Thermal ALD from Ti(C6H6)2 and Si3H8, in which the film or its face changes"], "conditions": "Ti(C6H6)2 at 10 Pa for 2 s, then Si3H8 at 100 Pa for 10 s, each followed by 5 s in vacuum.", "method": {"slab": "The slab was cut from the crystal at rev-vdW-DF2's lattice (a = 7.444, c = 5.105 Å), and is 7.7 Å thick, with its lowest 53% of atoms held and Si and Ti outermost. In rev-vdW-DF2 it had the lowest surface energy of 13 endings of 3 low-index faces that aren't polar, each in its smallest cell, at chemical potentials midway between those of the film's equilibria with its two neighbouring solids. It's a magnet in rev-vdW-DF2, with up to 0.3 μB on an atom, and the learned potentials that proposed its structures take no spin.", "dft": "Plane-wave PAW DFT in our DFT code. Each adsorbed fragment and each step was calculated alone on a slab about 11 to 14 Å wide. Learned potentials proposed poses and paths, and rev-vdW-DF2 gave the structures and the adsorbates' harmonic vibrations. r²SCAN+rVV10, optB88-vdW and RPBE are single points on those. optB88-vdW is close kin to rev-vdW-DF2, so their agreement shows little. RPBE has no dispersion, and can leave a molecule unbound on those structures, which acts as a false barrier to its landing, so its kinetics means little for bulky precursors. r²SCAN+rVV10 would make this slab a magnet, so for states with a moment it ran without spin, and rev-vdW-DF2's change with spin was added. ", "network": "The steps were listed by rule: the loss of each ligand, the scissions of small fragments, chosen transfers of H and of ligands, and the ways to volatile products. A step outside that list may be faster. A metal complex or silane that any of our cycles doses is taken only in the pose in which it lands, even where a step makes it on the face. Some have a form that is lower by 0.2 to about 2 eV, so such a step can be far too slow. A larger ligand breaks down only by the one or two routes that a rough search with the learned potential PET-MAD found easiest, and takes H in one order. That choice matters: for one Ru precursor, adding other cycles' carbon fragments cut the growth 7 to 600 times, and the precursor's own deposition thousands of times.", "rates": "Harmonic transition-state theory, on the adsorbates' own modes less a saddle's lowest, with those under 50 cm⁻¹ raised to that, and ideal gases with their full entropy. There's no tunnelling, and equivalent paths count once. Diffusion and a molecule's landing in its adsorbed state are assumed to have no barrier. An atom joins or leaves a solid, with no barrier, as a bare adatom. On a flat face a lone one usually lies well above the solid, so the last ligand may leave more easily at a real step or island. A metal atom can also do so with one of the face's O, as at a kink, and in a further run with one halogen. Either can give etching, which may or may not be real. Where DFT's layers of a compound film's own elements, or of Al or Zn, gather into islands, atoms also pass straight between those and the solids, which can speed etching as well as growth, though a step's values are a lone adatom's. Other atoms first have to leave theirs.", "simulation": "Our own mean-field rate equations, with 15 sites a nm² and nothing fitted to measurements, ran from the clean face for up to 100 cycles. Residues can go on building up for thousands, so even a growth that isn't marked as still changing may later fall, or stop. By-products never return, one with a metal, Si or B but no C or H leaves no faster than its vapour pressure in that functional allows (where it isn't also a reactant, and the calculated solids and 100 Pa of O2 can make it up; RPBE's is often many powers of ten above the others', and can give false etching), and the face keeps its structure. In a cycle, residues stay on top and block the face, and a solid that their chemical potentials favour is only noted. The precursor was also run by itself, on the steps that all its cycles on this face share, and once more with its metal's carbides, nitrides, oxides and phosphides free to grow and one atomic layer of the film within reach. Any carbon of its own can also become graphite, with no barrier, in a third such run, and in no other. In those three its own O, and its N except on a nitride, are crowded as its other fragments are. No other solid has a surface of its own, so the model can miss the growth of an oxide that ends a real window. The cycles ended sooner only where they repeated exactly, or were very slow to integrate. Any others are marked as still changing if their deposit varied by over 5% plus 0.005 atoms a nm² in the last 30, unless they swing. A swing's mean can depend on the time steps. The metal and each calculated compound of the film's two elements can grow, with no barrier to nucleation or to mixing, though a bare metal atom reaches a compound only through its pure solid, and one atomic layer of the earlier film can react in each cycle, or in the whole of a reactant's run by itself. Many windows rest on that depth. Si or B that nothing takes up stays adsorbed, so its dose limits itself by assumption. Bare foreign adatoms that are under 1e-20 a site name no solid, unless the face also holds islands of them, or bare carbon chains.", "crowding": "A fragment's binding weakens as in DFT's layers of it, or of one with the same two or more atoms other than H, and steeply beyond the densest, which a small cell can make too sharp for a large ligand. Any other, and NH3, is raised by the layer's spreading pressure times its van der Waals footprint, and if it's volatile by at most its binding. Any attraction in DFT's layers is left out, unless single atoms gather into islands. A gas with a calculated vapour pressure counts as volatile above 1e-4 Pa, a sharp switch that can itself start or stop the growth. Only this cycle's own layers lend their curves, so another cycle on this face may crowd the same fragment differently. A molecule that may lie on top of the layer takes almost no room, so one that evaporates slowly can pile up past a layer. A metal complex's saddle is raised as its reactants are, and any other by the mean of its two sides. There are no hydrogen bonds between unlike species, so NH3 and H2O are hindered too much. In 5678 of our rev-vdW-DF2 calculations of a fragment or a saddle in a layer of another, made after this rule was chosen, the mean rise was 0.52 eV, and 0.80 eV by this rule, whose mean error was 0.50 eV (77% of the rises' mean size). 40% of those layers were of O, CO, Cl or F, and 75% on pure metals. A full layer can jam, since a step's products need their whole size in it, which can give a false lack of growth. Growth can be very sensitive to those sizes: making one residue 7% smaller cut one cycle's a hundredfold, and giving fragments that differ only in H their own sizes, in place of one, moved some onsets by over 200 K, in several functionals alike. The model also assumes that H crowds only H, that bare metal atoms crowd only each other, that a co-reactant's own O, N, halogen, Si, B, Al or Zn species crowd only each other (but for O beside a halide or oxide precursor), and that all the rest crowd each other. In DFT's layers those groups do crowd each other. The assumption stands in for a real layer's defects and for reactions on top of it, so the groups' amounts can add up to more than a real face holds. One further run has a single group. Where a layer was calculated in two cells, and its lone fragment binds more strongly in the wider one than in the narrower, that gain is left out, as is any smaller repulsion."}, "checks_against_measurements": ["This model missed our pass mark against published processes (70% of each outcome right, and temperatures within 50 K, better than guessing their median and 75% in order). So did an earlier version, whose cases guided its changes. It ran at its own doses, on flat faces, and is fitted to no case, but wasn't built blind to any. Growth counted, self-limited or not, at any temperature that the paper tried, unless one foreign solid stayed favoured. The figures are rev-vdW-DF2's. Its new cases are too few for a pass. Of 6 processes that grew the metal, it grew it in 3, but all of those are just old cases with one more dose. In 6 that grew an oxide or a nitride, it grew no metal, but nothing else either. For 7 precursors, its temperatures of decomposition were a mean 219 K from the published ones (42% of the absolute temperature; +162 K with its sign), or 120 K (23%; +40 K) if their carbon can become graphite, against 85 K for guessing their median. Many of the published ones are only upper bounds, and one is disputed. On the old cases, which are no test of the changes, it grew the metal in 19 of the 24 that did (RPBE in 4, and rev-vdW-DF2 in 2 if every adsorbate crowds every other), and wrongly in 3 of the 11 that didn't. It was off by 78 K (16%; +58 K) in 18 lowest reported temperatures of growth, against 47 K for guessing, and by 267 K (50%; +255 K) in 8 of decomposition, or 126 K (24%; +37 K) with graphite, against 86 K. Temperatures outside 50 to 650 °C count as those ends, and without graphite 9 of the 15 precursors didn't decompose below 650 °C. Most of the processes that grew the metal burn the ligands of Ru, Rh or Ir, and none confirms the model's growth from a chloride, or of a silicide or an aluminide.", "The model also missed our pass mark on published processes for Co, Cu, Ni, Pt, W and four nitrides, with no silicide or aluminide among them. They were listed beforehand, but the model was then changed after runs on closely related cycles, and a few weren't calculated. In rev-vdW-DF2 it grew the metal in 13 of 15 that did (7 if every adsorbate crowds every other, and 4 in RPBE), though two of those were only a Cu precursor's own decomposition. The count stayed at 13 until more of nitrogen's steps were added, which made it 14, but that came after these results had been seen, so the gain is no test. It grew the metal in just 2 of 12 more that had been set aside as poorer tests. It grew a conducting nitride in 2 of 10 that did, and only from 450 °C. Of 28 that gave an oxide, another nitride or nothing, it wrongly grew the conductor in 11 (4 with that crowding), and nothing in 14. With O₂ or O₃ as the only co-reactant, all 12 processes of Co, Cu, Ni and W really gave oxides, but it gave the metal in 7. It was off by a mean 122 K (23% of the absolute temperature; +89 K with its sign) in 11 lowest reported temperatures of growth, most of all on the nitrides, against 79 K for guessing their median. In 11 temperatures of decomposition, many only bounds and none on Cu or Ni, it was off by 264 K (51%; +264 K), or 135 K (26%; +84 K) with graphite, against 66 K. Those figures count as 650 °C the 2 that didn't grow below that, and the 7 that didn't decompose (1 with graphite).", "Against the tabulated enthalpies of 26 whole reactions of 12 precursors (halides, carbonyls and RuO₄), for each molecule of precursor, the mean absolute error was 1.57 eV (47% of the mean size) in rev-vdW-DF2, 1.59 (47%) in r²SCAN+rVV10, 1.94 (57%) in optB88-vdW and 1.76 (52%) in RPBE. Every one was too far uphill in every method, so the methods' spread doesn't show this error. VASP repeated three of them in all but RPBE, and was a further 0.05 to 0.36 eV uphill (2% to 13% of the error). In rev-vdW-DF2, 93 differences between them of over 0.3 eV (5.1 on average) were 15% off, and 95% had the right sign. So rev-vdW-DF2 missed our pass mark (0.5 eV and 15%). For 3 that burn two precursors' ligands, the mean absolute error was 5.53 eV (8.9% of the mean size) in rev-vdW-DF2, 4.46 (7.1%) in r²SCAN+rVV10, 5.67 (9.1%) in optB88-vdW and 4.88 (7.8%) in RPBE. So rev-vdW-DF2 missed our pass mark (the same).", "Against 15 barriers of small molecules on Ru, Rh, Ir and NiAl, derived from measurements (three are those of functionals that match molecular beams, one of them RPBE), the mean absolute error was 0.41 eV (46% of the mean size) in rev-vdW-DF2, 0.50 (55%) in r²SCAN+rVV10, 0.35 (39%) in optB88-vdW and 0.16 (18%) in RPBE. On average rev-vdW-DF2 put the 7 from the gas 0.56 eV (77%) too low, the 5 splittings on the surface 0.29 eV (31%) too low and the 3 recombinations 0.28 eV (22%) too high. In rev-vdW-DF2, 29 differences between them of over 0.2 eV (0.87 on average) were 58% off, and 86% had the right sign. So rev-vdW-DF2 missed our pass mark (0.2 eV and 25%, with differences under 50% off and 85% right in sign). RPBE met it. Trends between faces are barely tested. No measured case had a halogen, a precursor or a large ligand, or was on Mo or a silicide.", "Against 9 binding energies of H, O and small molecules on Ru, Rh and Ir, derived from measurements, the mean absolute error was 0.33 eV (29% of the mean size) in rev-vdW-DF2, 0.49 (43%) in r²SCAN+rVV10, 0.33 (29%) in optB88-vdW and 0.29 (25%) in RPBE. In rev-vdW-DF2, all of them were too strong. RPBE's error is mostly that of NH₃ and two alkanes, which it binds too weakly or not at all. In rev-vdW-DF2, 7 differences between them of over 0.2 eV (0.61 on average) were 25% off, and 100% had the right sign. So rev-vdW-DF2 missed our pass mark (0.2 eV and 25%, with differences under 50% off and 85% right in sign). Trends between faces are barely tested. No measured case had a halogen, a precursor or a large ligand, or was on Mo or a compound."], "this_network": {"fragments": 56, "steps": {"with a saddle": 61, "with no saddle on their lowest proposed path": 6, "with an estimated top": 1, "left out for want of a value": 1}, "layers": 11, "left_out": ["SiH3SiH2SiH2* → SiH2SiH2* + SiH3*"]}, "how_steps_are_given": "Each functional's list is the reaction energy and the barrier (electronic, in eV), and log10 of the rate constant per second at 200, 300 and 400 °C. All are for the bare face, and count from reactants that lie apart, so crowding changes them. A rate is the constant times each reactant's coverage, and a landing's is for one site at its dose's pressure. The bonds and the prefactor are rev-vdW-DF2's, and the prefactor goes with the electronic barrier at 300 °C. The lists of fastest steps rank only scissions, chosen transfers and desorption, and not additions or most other reverse steps, which may be faster.", "cycle": {"simulation": "rev-vdW-DF2's at 400 °C", "outcome": "no growth of Ti5Si3, with solid SiC favoured", "route": "A closed route for one unit of film, which doesn't run at any useful rate. It's pieced together from the commonest steps in any of that simulation's cycles, with a preference for taking up a co-reactant and for ordinary by-products.", "net": {"reaction": "5 Ti(C6H6)2(g) + 3/2 Si3H8(g) → Ti5Si3(s) + 10 C6H6(g) + 3 H2(g) + 3/2 SiH4(g)", "electronic energy, and free energy at 200, 300 and 400 °C with each gas at 1 bar, in eV": {"rev-vdW-DF2": [-6.47, -11.08, -12.03, -12.96], "r²SCAN+rVV10": [-6.35, -10.96, -11.9, -12.83], "optB88-vdW": [-6.37, -10.98, -11.93, -12.86], "RPBE": [-8.58, -13.19, -14.13, -15.07]}, "agreement": "The functionals agree on the sign at 300 °C, where they differ by up to 2.23 eV, or 18% of its mean size.", "by_other_methods": {"about": "Enthalpy at 298 K, partly from measurement. The gases and the solid's free atoms are in each method, in Gaussians, with rev-vdW-DF2's vibrations. The atoms condense by their elements' measured enthalpies of sublimation (CRC Handbook, 2000), and a compound forms from its elements in rev-vdW-DF2. It has no spin–orbit coupling, whose lowering of a heavy atom would put deposition further downhill. No rate or simulation uses it. Against the tabulated enthalpies of 12 reductions of gaseous halides and oxides by H₂, the mean absolute error was 0.46 eV (20% of the mean size) in ωB97M-V, 0.55 (23%) in ωB97M(2) and 0.35 (15%) in CCSD(T). So ωB97M-V missed our pass mark (0.5 eV and 15%). On the 26 reactions by which the slabs' methods were checked, the mean absolute error was 0.72 eV (21% of the mean size) in ωB97M-V, 0.85 (25%) in ωB97M(2) and 0.32 (9.4%) in CCSD(T). On the 3 that burn ligands, the mean absolute error was 1.68 eV (2.7% of the mean size) in ωB97M-V, 1.68 (2.7%) in ωB97M(2) and 0.32 (2.1%) in CCSD(T) (on the 1 that gave a value). No scored case had Rh or Ir.", "enthalpy_at_25_°C_eV": {"CCSD(T)": -6.4, "ωB97M-V": -11.28, "ωB97M(2)": -7.38}}}, "doses": [{"dose": "Ti(C6H6)2", "sum": "5 Ti(C6H6)2(g) + 3 Si* → Ti5Si3(s) + 10 C6H6(g)", "steps": [{"step": "Ti(C6H6)2(g) → Ti(C6H6)2*", "times": "5", "rev-vdW-DF2": [-2.57, 0.0, 3.8, 3.7, 3.7], "r²SCAN+rVV10": [-2.69, 0.0, 3.8, 3.7, 3.7], "optB88-vdW": [-2.52, 0.0, 3.8, 3.7, 3.7], "RPBE": [-0.5, 0.0, 3.1, 2.3, 1.7]}, {"step": "Ti(C6H6)2* → Ti(cyclo[CCHCHCHCHCH])(C6H6)* + H*", "times": "5", "rev-vdW-DF2": [-2.62, 0.14, 12.8, 12.8, 12.8], "r²SCAN+rVV10": [-2.72, 0.12, 13.0, 13.0, 13.0], "optB88-vdW": [-2.42, 0.21, 12.0, 12.2, 12.3], "RPBE": [-1.85, 0.33, 10.7, 11.1, 11.4], "bonds_at_the_saddle": "C–H 1.43 Å", "log10_prefactor": 14.0}, {"step": "Ti(cyclo[CCHCHCHCHCH])(C6H6)* → Ti(C6H6)* + cyclo[CCHCHCHCHCH]*", "times": "5", "rev-vdW-DF2": [0.23, 1.46, -3.6, -0.7, 1.4], "r²SCAN+rVV10": [0.27, 1.55, -4.5, -1.5, 0.7], "optB88-vdW": [0.25, 1.33, -2.3, 0.4, 2.3], "RPBE": [0.06, 1.0, 1.3, 3.3, 4.8], "bonds_at_the_saddle": "Ti–C 2.53 Å", "log10_prefactor": 12.1}, {"step": "Ti(C6H6)* → Ti* + C6H6*", "times": "10", "rev-vdW-DF2": [0.37, 0.92, 3.0, 4.7, 5.9], "r²SCAN+rVV10": [0.45, 1.08, 1.2, 3.3, 4.7], "optB88-vdW": [0.41, 0.94, 2.7, 4.5, 5.8], "RPBE": [0.44, 1.05, 1.6, 3.6, 5.0], "bonds_at_the_saddle": "Ti–C 3.10 Å", "log10_prefactor": 12.8}, {"step": "C6H6* → C6H6(g)", "times": "10", "rev-vdW-DF2": [1.93, 1.93, -3.7, -0.1, 2.3], "r²SCAN+rVV10": [2.06, 2.06, -5.0, -1.2, 1.4], "optB88-vdW": [1.8, 1.8, -2.3, 1.0, 3.3], "RPBE": [0.38, 0.38, 12.9, 13.1, 13.1], "log10_prefactor": 16.9}, {"step": "Ti* + cyclo[CCHCHCHCHCH]* → Ti(cyclo[CCHCHCHCHCH])*", "times": "5", "note": "Its lowest proposed path only rose, with no saddle, so the barrier is a lower bound for that path.", "rev-vdW-DF2": [-0.35, 0.69, 6.4, 7.7, 8.6], "r²SCAN+rVV10": [-0.39, 0.68, 6.5, 7.7, 8.6], "optB88-vdW": [-0.33, 0.6, 7.4, 8.5, 9.2], "RPBE": [-0.23, 0.47, 8.8, 9.6, 10.2], "log10_prefactor": 13.7}, {"step": "Ti(cyclo[CCHCHCHCHCH])* + H* → Ti(C6H6)*", "times": "5", "rev-vdW-DF2": [0.8, 1.56, -3.3, -0.2, 1.9], "r²SCAN+rVV10": [0.77, 1.58, -3.5, -0.4, 1.7], "optB88-vdW": [0.66, 1.45, -2.0, 0.8, 2.7], "RPBE": [0.41, 0.97, 3.1, 5.0, 6.4], "bonds_at_the_saddle": "C–H 1.55 Å", "log10_prefactor": 13.5}, {"step": "Ti* → Ti(s)", "times": "5", "reaction_energy_eV": {"rev-vdW-DF2": 0.0, "r²SCAN+rVV10": -0.03, "optB88-vdW": -0.03, "RPBE": 0.03}}, {"step": "5/3 Ti(s) + Si* → 1/3 Ti5Si3(s)", "times": "3", "reaction_energy_eV": {"rev-vdW-DF2": -1.81, "r²SCAN+rVV10": -2.02, "optB88-vdW": -1.73, "RPBE": -1.91}}]}, {"dose": "Si3H8", "sum": "3/2 Si3H8(g) → 3 H2(g) + 3/2 SiH4(g) + 3 Si*", "steps": [{"step": "Si3H8(g) → Si3H8*", "times": "3/2", "rev-vdW-DF2": [-2.64, 0.0, 4.9, 4.9, 4.8], "r²SCAN+rVV10": [-2.74, 0.0, 4.9, 4.9, 4.8], "optB88-vdW": [-2.53, 0.0, 4.9, 4.9, 4.8], "RPBE": [-1.47, 0.0, 4.9, 4.9, 4.8]}, {"step": "Si3H8* → SiH3SiH2SiH2* + H*, with no saddle by assumption", "times": "3/2", "note": "Many starts of Si3H8* fell apart as they relaxed on the learned potential PET-MAD, so the simulation lets it split and rejoin with no saddle, beside any path that has one. DFT didn't test that.", "reaction_energy_eV": {"rev-vdW-DF2": -1.97, "r²SCAN+rVV10": -2.09, "optB88-vdW": -1.71, "RPBE": -1.51}}, {"step": "SiH3SiH2SiH2* → SiH3SiH2* + SiH2*", "times": "3/2", "note": "Its top isn't a converged saddle, but is held where a learned potential's was.", "rev-vdW-DF2": [-0.8, 0.78, 4.7, 6.2, 7.2], "r²SCAN+rVV10": [-0.81, 0.79, 4.7, 6.1, 7.2], "optB88-vdW": [-0.9, 0.86, 3.9, 5.5, 6.6], "RPBE": [-0.72, 0.88, 3.7, 5.3, 6.5], "log10_prefactor": 13.0}, {"step": "SiH3SiH2* → SiH2* + SiH3*", "times": "3/2", "rev-vdW-DF2": [-1.0, 0.58, 7.2, 8.2, 8.9], "r²SCAN+rVV10": [-1.01, 0.65, 6.4, 7.6, 8.4], "optB88-vdW": [-0.93, 0.6, 7.0, 8.0, 8.8], "RPBE": [-0.76, 0.66, 6.3, 7.5, 8.3], "bonds_at_the_saddle": "Si–Si 4.28 Å", "log10_prefactor": 13.3}, {"step": "SiH2* → SiH* + H*", "times": "3", "rev-vdW-DF2": [-0.86, 0.38, 9.8, 10.5, 10.9], "r²SCAN+rVV10": [-0.9, 0.35, 10.1, 10.7, 11.1], "optB88-vdW": [-0.84, 0.41, 9.5, 10.2, 10.7], "RPBE": [-0.8, 0.33, 10.3, 10.9, 11.3], "bonds_at_the_saddle": "Si–H 2.12 Å", "log10_prefactor": 13.8}, {"step": "SiH* → Si* + H*", "times": "3", "rev-vdW-DF2": [-0.9, 0.25, 10.6, 11.0, 11.3], "r²SCAN+rVV10": [-0.99, 0.23, 10.7, 11.1, 11.4], "optB88-vdW": [-0.88, 0.27, 10.3, 10.7, 11.1], "RPBE": [-0.83, 0.26, 10.5, 10.9, 11.2], "bonds_at_the_saddle": "Si–H 2.11 Å", "log10_prefactor": 13.2}, {"step": "SiH3* + H* → SiH4*, with no saddle by assumption", "times": "3/2", "note": "Many starts of SiH4* fell apart as they relaxed on the learned potential PET-MAD, so the simulation lets it split and rejoin with no saddle, beside any path that has one. DFT didn't test that.", "reaction_energy_eV": {"rev-vdW-DF2": 1.04, "r²SCAN+rVV10": 1.08, "optB88-vdW": 1.04, "RPBE": 0.99}}, {"step": "SiH4* → SiH4(g)", "times": "3/2", "rev-vdW-DF2": [2.4, 2.4, -8.9, -4.5, -1.4], "r²SCAN+rVV10": [2.57, 2.57, -10.7, -6.0, -2.7], "optB88-vdW": [2.27, 2.27, -7.5, -3.3, -0.4], "RPBE": [1.66, 1.66, -0.9, 2.1, 4.2], "log10_prefactor": 16.6}, {"step": "2 H* → H2*", "times": "3", "rev-vdW-DF2": [2.3, 2.41, -12.1, -7.6, -4.4], "r²SCAN+rVV10": [2.49, 2.59, -14.1, -9.2, -5.8], "optB88-vdW": [2.28, 2.4, -12.1, -7.5, -4.4], "RPBE": [2.16, 2.29, -10.9, -6.5, -3.5], "bonds_at_the_saddle": "H–H 0.84 Å", "log10_prefactor": 13.6}, {"step": "H2* → H2(g)", "times": "3", "rev-vdW-DF2": [0.38, 0.38, 10.9, 11.4, 11.8], "r²SCAN+rVV10": [0.42, 0.42, 10.5, 11.1, 11.5], "optB88-vdW": [0.36, 0.36, 11.2, 11.7, 12.0], "RPBE": [0.17, 0.17, 13.0, 13.1, 13.1], "log10_prefactor": 14.8}]}]}, "competing_reactions": {"fastest_steps_of_each_reactant_and_ligand": {"Ti(C6H6)2*": [{"step": "Ti(C6H6)2* → Ti(cyclo[CCHCHCHCHCH])(C6H6)* + H*", "values": "as above"}, {"step": "Ti(C6H6)2* → Ti(C6H6)* + C6H6*", "rev-vdW-DF2": [-1.55, 0.71, 6.0, 7.3, 8.1], "r²SCAN+rVV10": [-1.62, 0.72, 5.9, 7.2, 8.1], "optB88-vdW": [-1.43, 0.72, 5.9, 7.2, 8.1], "RPBE": [-1.17, 0.77, 5.4, 6.7, 7.7], "bonds_at_the_saddle": "Ti–C 2.39 Å", "log10_prefactor": 13.5}, {"step": "Ti(C6H6)2* → Ti(C6H6)2(g)", "rev-vdW-DF2": [2.57, 2.57, -8.5, -3.7, -0.4], "r²SCAN+rVV10": [2.69, 2.69, -9.8, -4.8, -1.3], "optB88-vdW": [2.52, 2.52, -7.9, -3.3, 0.0], "RPBE": [0.5, 0.5, 13.0, 13.1, 13.1], "log10_prefactor": 18.9}], "Si3H8*": [{"step": "Si3H8* → SiH3SiH2SiH2* + H*, with no saddle by assumption", "values": "as above"}, {"step": "Si3H8* → SiH3SiH2* + SiH3*", "note": "Its lowest proposed path had no saddle. Any further barrier is the height of a pose on that path over the lowest one.", "rev-vdW-DF2": [-2.12, 0.0, 12.5, 12.3, 12.2], "r²SCAN+rVV10": [-2.24, 0.0, 12.0, 11.9, 11.9], "optB88-vdW": [-2.01, 0.0, 11.7, 11.7, 11.7], "RPBE": [-1.74, 0.19, 9.6, 9.9, 10.2], "log10_prefactor": 12.3}, {"step": "Si3H8* → SiH3SiHSiH3* + H*", "rev-vdW-DF2": [-1.69, 0.27, 10.4, 10.9, 11.2], "r²SCAN+rVV10": [-1.8, 0.31, 10.0, 10.5, 10.9], "optB88-vdW": [-1.61, 0.26, 10.5, 11.0, 11.3], "RPBE": [-1.41, 0.29, 10.2, 10.7, 11.1], "bonds_at_the_saddle": "Si–H 2.44 Å", "log10_prefactor": 13.3}, {"step": "Si3H8* → Si3H8(g)", "rev-vdW-DF2": [2.64, 2.64, -9.7, -4.9, -1.5], "r²SCAN+rVV10": [2.74, 2.74, -10.8, -5.8, -2.3], "optB88-vdW": [2.53, 2.53, -8.5, -3.9, -0.7], "RPBE": [1.47, 1.47, 2.8, 5.4, 7.3], "log10_prefactor": 18.3}], "C6H6*": [{"step": "C6H6* → cyclo[CCHCHCHCHCH]* + H*", "rev-vdW-DF2": [-0.83, 0.98, 4.3, 5.8, 6.9], "r²SCAN+rVV10": [-0.83, 1.08, 3.2, 4.9, 6.1], "optB88-vdW": [-0.74, 1.1, 3.0, 4.7, 6.0], "RPBE": [-0.62, 1.13, 2.6, 4.4, 5.7], "bonds_at_the_saddle": "C–H 1.58 Å", "log10_prefactor": 14.4}, {"step": "C6H6* → C6H6(g)", "values": "as above"}]}, "the_precursor_alone": {"about": "One dose and purge of the precursor on the clean face at 400 °C, in rev-vdW-DF2's simulation.", "gases_given_off_less_taken_up_per_nm2": {"C6H6(g)": 13, "Ti(C6H6)2(g)": -7.5, "H2(g)": 2.2}, "left_on_each_nm2": {"Ti*": 4.2, "cyclo[CCCCHCHCH]*": 2.1, "H*": 2.1}, "one_of_its_routes": "Ti(C6H6)2(g) → Ti* + 2 C6H6(g)", "steps": [{"step": "Ti(C6H6)2(g) → Ti(C6H6)2*", "values": "as above"}, {"step": "Ti(C6H6)2* → Ti(cyclo[CCHCHCHCHCH])(C6H6)* + H*", "values": "as above"}, {"step": "Ti(cyclo[CCHCHCHCHCH])(C6H6)* → Ti(C6H6)* + cyclo[CCHCHCHCHCH]*", "values": "as above"}, {"step": "Ti(C6H6)* → Ti* + C6H6*", "times": "2", "values": "as above"}, {"step": "C6H6* → C6H6(g)", "times": "2", "values": "as above"}, {"step": "Ti* + cyclo[CCHCHCHCHCH]* → Ti(cyclo[CCHCHCHCHCH])*", "values": "as above"}, {"step": "Ti(cyclo[CCHCHCHCHCH])* + H* → Ti(C6H6)*", "values": "as above"}]}, "by_thermodynamics": {"about": "Each reactant's most favourable overall reaction by itself or with the film, whatever its rate, among the calculated solids and this network's gases, by rev-vdW-DF2's free energy at 300 °C.", "Ti(C6H6)2": {"reaction": "68/5 Ti5Si3(s) + Ti(C6H6)2(g) → 51/5 Ti5Si4(s) + 6 TiH2(s) + 12 TiC(s)", "electronic energy, and free energy at 200, 300 and 400 °C with each gas at 1 bar, in eV": {"rev-vdW-DF2": [-21.65, -20.61, -20.17, -19.71], "r²SCAN+rVV10": [-22.69, -21.65, -21.21, -20.75], "optB88-vdW": [-22.56, -21.52, -21.08, -20.62], "RPBE": [-13.92, -12.88, -12.44, -11.98]}, "agreement": "The functionals agree on the sign at 300 °C, where they differ by up to 8.77 eV, or 47% of its mean size."}, "Si3H8": {"reaction": "31/5 Ti5Si3(s) + Si3H8(g) → 27/5 Ti5Si4(s) + 4 TiH2(s)", "electronic energy, and free energy at 200, 300 and 400 °C with each gas at 1 bar, in eV": {"rev-vdW-DF2": [-7.47, -5.71, -5.37, -5.02], "r²SCAN+rVV10": [-7.62, -5.86, -5.52, -5.17], "optB88-vdW": [-7.31, -5.55, -5.21, -4.86], "RPBE": [-4.92, -3.16, -2.82, -2.47]}, "agreement": "The functionals agree on the sign at 300 °C, where they differ by up to 2.70 eV, or 57% of its mean size."}}, "decomposition_in_the_gas": {"method": "Single points in Gaussian bases in our DFT code, on PBE0-D3(BJ) structures, for the single steps that a search with the learned potential OrbMol-v2 found likeliest. Saddles have transition-state theory's rates, and bonds that break without one a ceiling, from rejoining at every collision. The rates are for 10 Pa of the vapour in 100 Pa of N2, and are forward ones alone, so less is lost where the products rejoin. Surfaces, chains and routes of several steps aren't counted, and can be far faster. Against 5 measured rates of silanes' and aluminium alkyls' eliminations at high pressure, the rates were off by a mean factor of 18.1 in ωB97M-V, 19.8 in PBE0-D3(BJ) and 86.0 in r²SCAN-D4. As free-energy barriers, in ωB97M-V, 8 differences between them of over 0.2 eV (0.68 on average) were 29% off, and 100% had the right sign. So ωB97M-V missed our pass mark (tenfold, with differences under 50% off and 85% right in sign). No transition metal's rate was checked, nor the slowing at low pressure. These rates aren't in the simulation.", "Ti(C6H6)2": {"fastest_at_400_°C": "Ti(C6H6)2 → Ti(C6H6) + C6H6", "doubts": ["Some of these results are doubtful; see the notes after them."], "log10 of a ceiling on the calculated channels' forward rate per second at 200, 300 and 400 °C": {"ωB97M-V": [-10.7, -5.3, -1.5], "PBE0-D3(BJ)": [-13.1, -7.3, -3.2], "r²SCAN-D4": [-14.2, -8.2, -4.0], "ωB97M(2)": [-18.5, -11.7, -7.0], "CCSD(T)": [-18.9, -12.1, -7.3]}, "notes_on_the_results": {"doubts": ["The fastest channel, Ti(C6H6)2 → Ti(C6H6) + C6H6, needs a change of spin, so its real rate may be lower by many powers of ten.", "ωB97M-V's energy of Ti(C6H6)2 → Ti(C6H6) + C6H6 is 75 kJ/mol below CCSD(T)'s 360 (both electronic), so the main value is unsure.", "The energy of Ti(C6H6)2 → Ti(C6H6) + C6H6 by ωB97M(2) lies 39 kJ/mol outside the other functionals' 286 to 318 (all electronic). Either side may be wrong."]}}, "Si3H8": {"fastest_at_400_°C": "Si3H8 → SiH3SiH + SiH4", "log10 of a ceiling on the calculated channels' forward rate per second at 200, 300 and 400 °C": {"ωB97M-V": [-6.4, -2.3, 0.6], "PBE0-D3(BJ)": [-8.8, -4.2, -1.2], "r²SCAN-D4": [-8.9, -4.2, -1.1], "ωB97M(2)": [-6.9, -2.7, 0.2], "CCSD(T)": [-7.0, -2.7, 0.2]}}}}, "simulated_growth": {"about": "Simulated every 25 °C. Growth is the metal's atoms a nm² in the last cycle, and counts from 0.15. It's unlimited, as in chemical vapour deposition, if it's over 30 or if a dose of the precursor by itself still deposits over a quarter as much after 200 to 1,900 s of it, on the shared steps, which lack any traps or routes that this cycle's add. That deposit may then still be changing, by tenfold or more. What one reactant deposits otherwise is named at about that share, and etching is a net loss of the metal. Such rates assume an endless supply of gas. Self-limited growth needn't be saturated, since the cycle may clear the residues that stop a reactant by itself. A window is where growth is self-limited, the metal's share of the deposit is within 9 at.% of the film's, the precursor doesn't go on depositing with its residues, and no foreign solid is named. One is named only if it's favoured at the end of every dose (in unlimited growth, of the precursor's), among the elements and the incomplete set of compounds, nearly all binary, that were calculated. The face also has to hold over one atom a nm² of each of its foreign elements, even if only in whole ligands, so a solid may be favoured within a window too. Of several, the one that gains most for each of its atoms is named, though another may be more stable. Wherever growth passed those tests as self-limited, up to five cycles were also run with the precursor's dose 100 times as long, and likewise with that of any co-reactant with Al or Zn. The precursor's part of a deposit is its metal, and that co-reactant's is all the rest. Unless that part was then under 4.5 atoms a nm², or under 7.5 times the usual growth, whole runs followed with the dose 10 and 100 times as long, and one that swings gives its mean. A rise from one length to the next is steep if each usual dose's length adds over 0.15 atoms a nm², and over a quarter of the usual growth. Growth doesn't count as self-limited where that part passes 45 atoms a nm² (80 for the precursor on a metal, with a co-reactant of Si or B, or with one of Al or Zn where the precursor alone deposits under 0.15) with or after a steep rise, even if it then levels off. Where the hundredfold dose gave under 45, but over 13.5 and over 22.5 times the usual growth, a dose 1,000 times as long was run too, which counts only if its own rise is steep. All those runs start from the clean face, which a longer dose can poison sooner, so a rise can be missed. The amounts are given up to 400 °C, and not for the further runs. All four functionals put every checked deposition from a halide, a carbonyl or RuO4 too far uphill, by about half of its enthalpy's mean size, so a lack of growth, or etching, may be false even where they agree.", "doubt": "Any metal from the precursor by itself grows at this compound face's rates, though it would soon cover the face, so such growth may be false. The precursor's carbon has no sink in the model's main runs, so any that stays shuts the face, and limits the growth by assumption. A lack of deposition by the precursor alone, or a window's upper end, is therefore no sign that it's stable. In the other limit, if its carbon can also become graphite with no barrier, which may be too easy, the precursor alone still stops up to 650 °C in rev-vdW-DF2. Other residues, or fragments that don't reach bare C, can still shut the face, so that is no sign of stability either. ", "rev-vdW-DF2": {"outcomes": {"50 to 100 °C": "no growth of Ti5Si3, with solid TiH2 favoured", "125 to 250 °C": "no growth of Ti5Si3", "275 to 650 °C": "no growth of Ti5Si3, with solid SiC favoured"}, "°C": [100, 150, 200, 250, 300, 350, 400], "Ti in a cycle": [0.012, 0.013, 0.021, 0, 0, 0, 0], "Si in a cycle": [0.0051, 0.026, 0.041, 0, 0, 0, 0], "Ti from the precursor alone, with no sink for its carbon": [0, 0, 0, 0.025, 0, 0, 0], "Ti from the precursor alone, if its residues can form solids, and its carbon graphite, with no barrier": [0, 0, 0, 0.025, 0, 0, 0], "still_changing_in_the_last_cycle": "225 °C", "C left in broken ligands by its first dose": [8.9, 8.9, 8.9, 9.3, 12, 13, 13], "at_400_°C_where_the_cycles_give_no_growth": {"left_on_each_nm2": {"Si*": 17, "H*": 2.1, "C*": 1.5, "cyclo[CCCCHCHCH]*": 1.3}}}, "r²SCAN+rVV10": {"outcomes": {"50 to 125 °C": "no growth of Ti5Si3, with solid TiH2 favoured", "150 °C": "self-limited growth, with solid TiH2 favoured", "200 to 275 °C": "no growth of Ti5Si3", "300 to 650 °C": "no growth of Ti5Si3, with solid SiC favoured"}, "°C": [100, 150, 200, 250, 300, 350, 400], "Ti in a cycle": [0.018, 0, 0, 0], "Si in a cycle": [0, 0.21, 0, 0, 0], "Ti from the precursor alone, with no sink for its carbon": [0, 0, 0, 0, 0, 0], "Ti from the precursor alone, if its residues can form solids, and its carbon graphite, with no barrier": [0, 0, 0, 0, 0, 0], "still_changing_in_the_last_cycle": "125 to 150 and 250 °C", "earlier_cycles_that_did_grow_where_the_last_doesn't,_if_ten_or_more": {"275 °C": 10}, "C left in broken ligands by its first dose": [8.9, 8.9, 8.9, 8.9, 9.8, 12, 12], "at_125_°C_where_the_cycles_give_no_growth": {"left_on_each_nm2": {"H*": 6.8, "SiH3SiH2*": 3.9, "Ti*": 3.6, "Ti(cyclo[CCHCHCHCHCH])(C6H6)*": 1.3}, "most_limiting_step": "Ti(C6H6)2* → Ti(C6H6)* + C6H6*, in the dose and purge of Ti(C6H6)2. Its barrier on the bare face is 0.72 eV. Made ten times faster both ways, it raises the growth a few cycles later from 0.059 to 0.2, the most of 3 tried that pile up no residue. Over the last 20 of 200 more cycles the mean growth is 0.26 with that haste, and 0.052 without."}}, "optB88-vdW": {"outcomes": {"50 to 100 °C": "no growth of Ti5Si3, with solid TiH2 favoured", "125 to 250 °C": "no growth of Ti5Si3", "275 to 650 °C": "no growth of Ti5Si3, with solid SiC favoured"}, "°C": [100, 150, 200, 250, 300, 350, 400], "Ti in a cycle": [0.025, 0.039, 0.0067, 0, 0, 0, 0], "Si in a cycle": [0, 0.078, 0.013, 0, 0, 0, 0], "Ti from the precursor alone, with no sink for its carbon": [0, 0, 0, 0.025, 0, 0, 0], "Ti from the precursor alone, if its residues can form solids, and its carbon graphite, with no barrier": [0, 0, 0, 0.025, 0, 0, 0], "still_changing_in_the_last_cycle": "175 to 200 °C", "C left in broken ligands by its first dose": [8.9, 8.9, 9.1, 11, 12, 12, 13], "at_400_°C_where_the_cycles_give_no_growth": {"left_on_each_nm2": {"Si*": 17, "H*": 2.1, "cyclo[CCCCHCHCH]*": 1.5, "C*": 1.2}}}, "RPBE": {"outcomes": {"50 to 325 °C": "no growth of Ti5Si3", "350 to 375 °C": "no growth of Ti5Si3, with solid SiC favoured", "400 to 450 °C": "no growth of Ti5Si3, with solid C favoured", "475 to 650 °C": "no growth of Ti5Si3, with solid SiC favoured"}, "°C": [100, 150, 200, 250, 300, 350, 400], "Ti in a cycle": [0, 0, 0, 0, 0, 0, 0], "Si in a cycle": [0, 0, 0, 0, 0, 0, 0], "Ti from the precursor alone, with no sink for its carbon": [0.052, 0.55, 0.027, 0, 0, 0], "Ti from the precursor alone, if its residues can form solids, and its carbon graphite, with no barrier": [0.052, 0.55, 0.027, 0, 0, 0.01], "still_changing_in_the_last_cycle": "100 °C", "C left in broken ligands by its first dose": [9.3, 6.5, 6.5, 6.9, 7.6, 8.8, 8.8], "at_400_°C_where_the_cycles_give_no_growth": {"left_on_each_nm2": {"Si*": 17, "H*": 2.1, "C*": 1.9, "cyclo[CCCCHCHCH]*": 1.1}}}, "rev-vdW-DF2, if every adsorbate crowds every other": {"50 to 100 °C": "no growth of Ti5Si3, with solid TiH2 favoured", "125 to 250 °C": "no growth of Ti5Si3", "275 to 500 °C": "no growth of Ti5Si3, with solid SiC favoured", "525 to 625 °C": "no growth of Ti5Si3, with solid SiC favoured; the precursor by itself deposits more if its residues can form Ti8C5", "650 °C": "no growth of Ti5Si3, with solid SiC favoured"}}, "one_simulated_cycle": {"about": "Cycle 100 of rev-vdW-DF2's simulation at 400 °C, on each nm². Only the largest amounts are given.", "doses": [{"dose": "Ti(C6H6)2", "gases_given_off_less_taken_up": {}, "left_after_its_purge": {"Si*": 17, "H*": 2.1, "C*": 1.5, "cyclo[CCCCHCHCH]*": 1.3, "CHCHCC*": 0.55, "CHCC*": 0.32}, "change_in_solids": {}}, {"dose": "Si3H8", "gases_given_off_less_taken_up": {}, "left_after_its_purge": {"Si*": 17, "H*": 2.1, "C*": 1.5, "cyclo[CCCCHCHCH]*": 1.3, "CHCHCC*": 0.55, "CHCC*": 0.32}, "change_in_solids": {}}]}, "simulated_window_up_to_400_°C": {"rev-vdW-DF2": "none", "r²SCAN+rVV10": "none", "optB88-vdW": "none", "RPBE": "none", "agreement": "No functional has one.", "rev-vdW-DF2, if every adsorbate crowds every other": "none", "rev-vdW-DF2, if the steps whose tops weren't found have no barrier": "none", "self-limited growth, without the window's other conditions": {"rev-vdW-DF2": "none", "r²SCAN+rVV10": "150 to 175 °C", "optB88-vdW": "none", "RPBE": "none"}}}